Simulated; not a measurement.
{"formula": "Pt2SnSi", "space_group": "Pmmn", "property": "relaxed structure and formation energy", "method": {"name": "r²SCAN", "program": "our DFT code", "known_error": "On alloys and other crystals with few anions or none in our tests, it missed measured formation enthalpies by 0.05 eV per atom and volumes by 1.5% on average. Its competing phases and elements may have used any of our builds. Put on one zero, their energies agreed within 0.13 meV per atom in nine of ten, but about one magnetic run in fifty ended in another state."}, "notes": ["A learned potential took the relaxation's first steps, and DFT finished it. No distortion of lower symmetry was looked for, except any that an order of spins or orbitals brings, so the crystal may be unstable against one.", "The values with spin–orbit coupling rest on a further run, with no atom moved. All the others leave it out. In our tests on six compounds, our DFT code and VASP differed by 0.01 eV per atom on average in the coupling's effect on the formation energy.", "The hull is built from a list of measured and predicted phases of these elements, in the same method. Most of those were relaxed by a learned potential and then loosely by DFT, which in a few left the potential's cell as it was.", "In our tests the cohesive energies of 22 transition metals missed by 0.4 eV per atom on average, and a compound carries its elements' errors in proportion.", "The states at the Fermi level are averaged over about 0.1 eV.", "The formation energy is relative to fcc Pt, grey Sn and diamond Si.", "Our list of phases has no other structure of this formula, so none was compared.", "r²SCAN puts grey tin, the reference for Sn, about 0.1 eV per atom too far below white tin, the metal (against the real difference in Mehl et al., arXiv:2010.07168). So a metal's formation energy can be about 0.1 eV too high for each Sn atom, as our fit to measured intermetallics also finds, with a wide scatter. That changes its energy above the hull only where elemental Sn is a competing phase."], "structure": {"origin_choice": 2, "cell": {"a": 3.89, "b": 5.409, "c": 6.828}, "sites": [["Pt", "4e", 0.25, 0.0044, 0.2134], ["Sn", "2a", 0.25, 0.25, 0.5809], ["Si", "2b", 0.25, 0.75, 0.9161]], "relaxed_in": "r²SCAN", "before_relaxation": {"source": "a calculated one from the Alexandria database", "space_group": "P2_1/m", "cell": {"a": 3.908, "b": 5.45, "c": 6.893, "beta": 90.57}, "sites": [["Pt", "4f", 0.2491, 0.004, 0.211], ["Sn", "2e", 0.2484, 0.25, 0.5791], ["Si", "2e", 0.7464, 0.25, 0.0851]]}}, "values": {"formation_energy_eV_per_atom": -0.616, "energy_above_hull_meV_per_atom": 32, "cohesive_energy_eV_per_atom": 5.44, "band_gap_eV": 0.0, "states_at_fermi_level_per_eV_per_atom": 0.31, "unenhanced_sommerfeld_coefficient_mJ_per_K2_per_mol_of_atoms": 0.72, "density_g_per_cm3": 12.41, "volume_Å3_per_atom": 17.96, "magnetic_order": "none", "formation_energy_with_spin_orbit_eV_per_atom": -0.587, "band_gap_with_spin_orbit_eV": 0.0, "states_at_fermi_level_with_spin_orbit_per_eV_per_atom": 0.32, "dimensions_of_bonding": 3, "is_polar": false, "nearest_neighbours_Å": {"Pt–Si": 2.45, "Pt–Sn": 2.77}, "neighbours": {"Pt": "3 Si (1 at 2.45 and 2 at 2.52 Å), 2 Pt at 2.66 and 2.75 Å and 3 Sn (2 at 2.77 and 1 at 2.84 Å)", "Sn": "6 Pt (4 at 2.77 and 2 at 2.84 Å) and 4 Sn at 3.51 Å", "Si": "6 Pt (2 at 2.45 and 4 at 2.52 Å) [distorted trigonal prism]"}, "shortest_distances_of_other_pairs_Å": {"Si–Si": 3.52, "Sn–Si": 3.54}, "lowest_mixture_of_other_formulas": [{"formula": "PtSi", "space_group": "Pnma", "share_of_atoms": 0.5, "formation_energy_eV_per_atom": -0.69, "structure_is_from": "the Materials Project"}, {"formula": "PtSn", "space_group": "P6_3/mmc", "share_of_atoms": 0.5, "formation_energy_eV_per_atom": -0.607, "structure_is_from": "the Materials Project"}], "energy_above_that_mixture_meV_per_atom": 32}, "notes_on_the_results": {"notes": ["The crystal's relaxation began in space group P2_1/m with 8 atoms in the primitive cell, and ended within 0.03 Å of the higher symmetry of space group Pmmn.", "No lower state came from starting with parallel spins."]}, "run_times": {"relaxation_and_ground_state": ["The learned potential PET-MAD, first guess at the structure, which DFT may not use (8 atoms): 12 s on 4 vCPUs (AMD EPYC).", "Our DFT code, r²SCAN single point, 4 runs (8 atoms): from 8 s (224 k-points, light settings) to 15 s (224 k-points, spin-polarised, light settings) on 4 vCPUs (AMD EPYC), summing to 48 s.", "Our DFT code, r²SCAN relaxation, 2 runs (8 atoms): 14 s (280 k-points, 7 steps) and 17 s (630 k-points, 6 steps) on 16 vCPUs (AMD EPYC).", "Our DFT code, r²SCAN single point with band energies (8 atoms, 280 k-points, bands at 426 k-points): 10 s on 16 vCPUs (AMD EPYC).", "Our DFT code, r²SCAN single point with density of states (8 atoms, 144 k-points, 1,152-point k-mesh for the density of states): 14 s on 16 vCPUs (Intel Xeon).", "Our DFT code, r²SCAN+SOC single point with density of states (8 atoms, 144 k-points, 1,152-point k-mesh for the density of states): 31 s on 16 vCPUs (AMD EPYC).", "Together these used 27 vCPU-minutes."]}}